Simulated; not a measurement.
{"formula": "La2Au2Si3", "space_group": "Cmcm", "property": "Bader charges", "method": {"name": "r²SCAN, with Bader's analysis of the density", "program": "our DFT code", "known_error": "In our tests on over 100 crystals, our DFT code's and VASP's mean charges of an element differed by 0.01 e in the median, and by about 0.3 e at most, in perchlorates, where our DFT code's match a calculation with all the electrons."}, "notes": ["Sites are numbered by element in the order of the structure's list, and are given only where an element's atoms differ by 0.05 e or more.", "A Bader charge is not an oxidation state: in a salt it's usually smaller, and in an alloy it also counts how the atoms share the space.", "Our own script averages the atoms' charges, and gives any maximum of the density on a bond between two like atoms of a non-metal or metalloid to those atoms.", "Electrons between the atoms, as in an electride, count as an atom's unless the density has a maximum there.", "The values leave out spin–orbit coupling."], "structure": {"cell": {"a": 4.548, "b": 18.678, "c": 6.997}, "sites": [["La", "4c", 0, 0.0523, 0.25], ["La", "4c", 0, 0.8428, 0.25], ["Au", "8f", 0, 0.3179, 0.5521], ["Si", "4c", 0, 0.2233, 0.25], ["Si", "8f", 0, 0.4445, 0.0789]], "relaxed_in": "r²SCAN", "starting_structure": "a calculated one from the Alexandria database"}, "values": {"mean_charges_e": {"La": 1.49, "Au": -0.83, "Si": -0.44}, "charges_of_unlike_sites_e": {"La1": 1.44, "La2": 1.55, "Si1": -0.09, "Si2": -0.62}, "mean_basin_volumes_Å3": {"La": 21.7, "Au": 22.9, "Si": 19.8}}, "ground_state": {"method": "r²SCAN", "program": "our DFT code", "energy_above_hull_meV_per_atom": 88, "magnetic_order": "none"}, "run_times": {"this_property": ["Our DFT code, r²SCAN single point with Bader charges (14 atoms, 360 k-points): 18 s on 16 vCPUs (AMD EPYC)."]}}